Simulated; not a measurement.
{"formula": "Ag4(SO4)Te", "space_group": "P2_13", "property": "piezoelectric response", "method": {"name": "r²SCAN, from the Berry phases and stresses of strained cells, the Born charges and the vibrations at Γ, at 0 K", "program": "dft", "known_error": "In our tests of r²SCAN on three crystals like wurtzite, d₃₃ was 2 to 20% from the measured one, and a soft crystal's coefficients, or those whose electrons' and atoms' parts largely cancel, can be much further off."}, "notes": ["The coefficients are the independent ones of one domain, in Voigt's notation, with x along a and y in the plane of a and b. e is for a held strain, and d for a free crystal.", "The values leave out spin–orbit coupling.", "The remaining notes are on the crystal's structure and ground state.", "r²SCAN puts Cu's and Ag's filled d levels too high, so such a compound's gap is typically 0.8 to 1.5 eV too narrow, and can close."], "caution": "Some of these results are doubtful; see the notes after them.", "structure": {"cell": {"a": 8.741}, "sites": [["Ag", "4a", -0.0093, -0.0093, -0.0093], ["Ag", "12b", 0.0256, 0.0976, 0.2919], ["Te", "4a", 0.6791, 0.6791, 0.6791], ["S", "4a", 0.3737, 0.3737, 0.3737], ["O", "4a", 0.2769, 0.2769, 0.2769], ["O", "12b", 0.0395, 0.5127, 0.7799]], "relaxed_in": "r²SCAN", "starting_structure": "a calculated one from the Materials Project"}, "values": {"largest_longitudinal_e_C_per_m2": 0.05, "largest_longitudinal_d_pC_per_N": 1.6, "largest_shear_d_pC_per_N": 2.8, "size_of_hydrostatic_d_pC_per_N": 0.0, "largest_longitudinal_g_mV_m_per_N": 15.6, "largest_thickness_coupling_k2_percent": 0.0, "largest_shear_thickness_coupling_k2_percent": 0.1, "largest_clamped_film_e31f_C_per_m2": 0.05, "largest_harvesting_figure_GPa": 0.0, "e_C_per_m2": {"e14": -0.04}, "d_pC_per_N": {"d14": -2.8}, "elastic_constants_GPa": {"C11": 67.3, "C12": 32.0, "C44": 14.9}}, "ground_state": {"method": "r²SCAN", "program": "dft", "energy_above_hull_meV_per_atom": 0, "magnetic_order": "none"}, "notes_on_the_results": {"notes": ["The longitudinal e is largest in size along [111], at −0.05 C/m². Of that, +0.25 comes from the electrons with the atoms held, and −0.30 from the atoms' shifts, to which the vibration at 1020 cm⁻¹ (56% O and 44% S, by kinetic energy) gives −0.17.", "A plate's most nearly longitudinal thickness vibration has a coupling k² of under 0.1%, however the plate is cut. A shear thickness vibration's k² is up to 0.1%, with the normal along (x, y, z) = (0.71, 0.00, 0.71). Its motion is along (x, y, z) = (0.00, 1.00, 0.00), with an e of 0.04 C/m² in size and a stiffness at zero field of 14.9 GPa. The static permittivity along that normal is 11.5.", "In a film that its substrate holds in the plane, the transverse coefficient e₃₁,f, which is the charge on its faces for a stretch in the plane, is up to 0.05 C/m² in size, with the film's normal along (x, y, z) = (0.45, 0.45, 0.77). With that normal, e₃₁,f is +0.05 C/m² for a stretch along (x, y, z) = (0.71, −0.71, 0.00), against +0.03 for one across that. Of the +0.05, −0.28 comes from the electrons with the atoms held, and +0.33 from the atoms' shifts, to which the vibration at 1020 cm⁻¹ (56% O and 44% S, by kinetic energy) gives +0.19. The harvesting figure e₃₁,f²/ε is under 0.1 GPa.", "In size, the largest longitudinal d is 1.6 pC/N, along [111]. The largest voltage coefficient g of a plate with electrodes on its faces, which is d over the free crystal's permittivity, both along its normal, is 15.6 mV m/N, along [111]. The largest shear coefficient of any cut is 2.8 pC/N in size, with the field along [001], and the shear in the plane normal to the field. The crystal isn't polar, so an equal pressure on all sides gives no polarisation.", "No total e here reaches 0.1 C/m², and two programs' values can differ by 0.02 C/m², so e and the figures that follow from it are rough.", "The remaining notes are on the crystal's structure and ground state.", "The crystal's relaxation moved far from the starting structure."]}, "run_times": {"this_property": ["r²SCAN DFPT Γ-point phonons, permittivity and Born charges with their ground state (40 atoms, 32 k-points, further k-points of its own for the field's response): 13 s on one H100 GPU.", "r²SCAN single point with Berry-phase polarisation, 3 runs (40 atoms, 4×4×4 k-mesh): 2.5 to 6.3 min each on 16 vCPUs, summing to 13 min.", "Together these used 3.4 vCPU-hours and 13 s of an H100."]}}